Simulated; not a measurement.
{"fragment": "RuCl2(CO)3", "formula": "RuC3O3Cl2", "covered_by": "CO*, 8 in the cell, or 7.9 a nm²", "face": "Ru(0001)", "about": "Part of a network of reactions for the thermal atomic layer deposition of Ru on itself. The slab was cut from the crystal at rev-vdW-DF2's lattice (a = 2.711, c = 4.276 Å), and is 6.4 Å thick, with its lowest 50% of atoms held. In rev-vdW-DF2's tests of this slab with Cl, CO and an adatom, a finer k-mesh than the energies' moved an energy of adsorption by up to 0.01 eV (0.5%), a wider cell (where the site was the same) by 0.01 eV (0.6%), and more held layers by 0.07 eV (3.3%), where the percentages are of those energies' mean size.", "method": "Plane-wave PAW DFT in our DFT code. rev-vdW-DF2 made the structures and vibrations, from starts that learned potentials proposed, and r²SCAN+rVV10, optB88-vdW and RPBE are single points on those structures. optB88-vdW is close kin to rev-vdW-DF2, so their agreement shows little. RPBE has no dispersion, so it binds large fragments too weakly, to the slab and to each other. A star marks what is adsorbed. Energies are electronic, with no zero-point energy unless they say so. PET-MAD ran with D3 dispersion. The slab is Ru64, with its lowest 32 atoms held, in a cell of 1.02 nm² by 25 Å, with a dipole correction. Its k-mesh is 2×2 shifted for structures and 3×3 shifted for energies, which are extrapolated from a Gaussian smearing of 0.2 eV. Each energy had a search for lower electronic states. rev-vdW-DF2's also tested for a magnet, and the other methods have spin only where it found one. In a bond or a structure the slab's atoms are marked (s) and the layer's (l), and z is from the slab's highest atom under the layer alone. Atoms count as bonded within 1.22 times the sum of their covalent radii plus 0.1 Å, and hollows of different stacking aren't told apart. Wavenumbers are with the slab held still, so by the reduced mass the stretch of a bond to one of its atoms is too low, by up to about half where that atom is much the lighter. The layer is held still too, so the stretch of a heavy atom's bond to one of its light atoms can be several times too low. The layer's copies are spectators, and whatever the equation names is added to them. Every structure has that same count, which stay whole on the slab but are arranged anew, and its energy is taken against the layer alone, as its own search arranged it, which needn't be the lowest way. What is added can squeeze the spectators into the rest of a small cell, which can cost more than on a wide face at this coverage. Only a metal atom that is added, bare or in a complex, may bond to spectators, and not if one of its ligands is their like. Any other bond to one counts as another species, and so as another step. Whether such a layer would form, or last at a process's temperature, isn't tested here.", "the_layer_alone_in_rev-vdW-DF2": {"copies_by_their_bonds": {"C to 1 Ru": 8}}, "known_errors": ["Against 9 binding energies of H, O and small molecules on Ru, Rh and Ir, derived from measurements, the mean absolute error was 0.33 eV (29% of the mean size) in rev-vdW-DF2, 0.49 (43%) in r²SCAN+rVV10, 0.33 (29%) in optB88-vdW and 0.29 (25%) in RPBE. In rev-vdW-DF2, all of them were too strong. RPBE's error is mostly that of NH₃ and two alkanes, which it binds too weakly or not at all. In rev-vdW-DF2, 7 differences between them of over 0.2 eV (0.61 on average) were 25% off, and 100% had the right sign. So rev-vdW-DF2 missed our pass mark (0.2 eV and 25%, with differences under 50% off and 85% right in sign). Trends between faces are barely tested. No measured case had a halogen, a precursor or a large ligand, or was on Mo or a compound.", "In all 26 whole reactions that were checked against tabulated enthalpies (of metal halides, carbonyls and RuO₄), all four methods put the way from the gaseous precursor to the film too far uphill, by a mean 1.6 to 1.9 eV a molecule (47% to 57% of the mean size). Their spread doesn't show this error, and how it's shared among the steps is unknown.", "That check is of clean faces. Among spectators only two values were checked, water's binding among O on Ru and CO's barrier to burning among O on Rh (with 0.44 of a layer, against the measured 0.5), and the mean absolute error was 0.18 eV (20% of the mean size) in rev-vdW-DF2, 0.33 (37%) in r²SCAN+rVV10, 0.18 (21%) in optB88-vdW and 0.27 (30%) in RPBE. These are too few for a pass.", "A lower arrangement may exist. A fragment that is no step's reactant has seldom had such a start.", "Of 161 random states and tops on covered faces, a search twice as long from another seed found one lower by over 0.1 eV for 29 (18%), by 1.12 eV at most, and only a higher one for 25. It found one for 1 of the 2 that had none.", "In 14 random cases with no spin in the narrower cells, VASP's r²SCAN+rVV10 gave the saddles' heights over their two ends within 0.008 eV of this program's on average (1.0% of their mean size), and 0.04 eV at worst."], "search": "The learned potential PET-MAD relaxed 56 starts, and then 32 changes to the lowest. The starts brought the free molecule down onto the layer or into a hole in it, or took its poses from the clean face, so a lower form may lie behind a barrier. Some were set aside, as it bonded to a spectator (8 starts); it broke up (2 starts). Another learned potential relaxed the lowest again. DFT relaxed 7 of the proposed structures. The given state is from one that was taken from the path of a step.", "reaction": "RuCl2(CO)3(g) → RuCl2(CO)3*", "its_energy_eV": {"covered": {"rev-vdW-DF2": -2.67, "r²SCAN+rVV10": -3.21, "optB88-vdW": -2.37, "RPBE": 1.3, "range": "4.51 eV, 189% of their mean size (0.84 eV without RPBE)", "signs": "differ, but only by RPBE's"}, "clean": {"rev-vdW-DF2": -4.84, "r²SCAN+rVV10": -5.38, "optB88-vdW": -4.75, "RPBE": -2.7}}, "rise_from_the_clean_face_eV": {"rev-vdW-DF2": 2.16, "r²SCAN+rVV10": 2.17, "optB88-vdW": 2.38, "RPBE": 4.0, "range": "1.84 eV, 69% of their mean size (0.22 eV without RPBE)", "signs": "agree"}, "entrance": "PET-MAD pressed the molecule through the layer onto the slab and lifted it off in several ways, and DFT relaxed only the highest point of the lowest one or two, with the height of its centre held and springs that keep its bonds from stretching far, which can raise it. A point whose layer then moved by over 0.8 Å is passed over, so the easiest way in may be lower. It lay 5.2 Å from the slab, and at -0.23 eV against the free molecule in rev-vdW-DF2. So no clear barrier over the gas was seen, but the potential may hide one further in.", "in_rev-vdW-DF2": {"bonded": "Ru to 3 Ru; C to 3 Ru; O to 1 Ru; Cl to 3 Ru; Cl to 1 Ru", "bonded_on_the_clean_face": "Ru to 3 Ru; C to 1 Ru (×2); Cl to 2 Ru (×2)", "bonds_to_the_slab_Å": {"Ru1–Ru(s)": [2.87, 2.94, 2.94], "C6–Ru(s)": [2.13, 2.25, 2.33], "O7–Ru(s)": [2.15], "Cl8–Ru(s)": [2.45, 2.55, 2.64], "Cl9–Ru(s)": [2.41]}, "own_bonds_Å": {"Ru1–C2": 1.89, "C2–O3": 1.15, "Ru1–C4": 1.89, "C4–O5": 1.15, "Ru1–C6": 1.95, "C6–O7": 1.25, "Ru1–Cl8": 2.66, "Ru1–Cl9": 2.48}, "bader_charge_e": -0.81, "bader_charges_e": {"Ru1": 0.73, "C2": 0.97, "O3": -1.05, "C4": 1.02, "O5": -1.06, "C6": 0.45, "O7": -1.05, "Cl8": -0.41, "Cl9": -0.41}, "work_function_eV": {"the_layer_alone": 6.34, "with_it": 6.2}, "wavenumbers_cm-1": "54 58 78 95 106 122 135 152 184 190 212 220 225 242 301 354 402 410 437 465 473 504 551 591 1424 2009 2058", "to_the_nearest_spectators_Å": ["O7–C(l) 2.76", "C6–C(l) 2.78", "Cl9–C(l) 2.89"], "structure_Å": "Ru1 0.00 0.00 2.40; C2 -1.04 1.38 3.16; O3 -1.55 2.23 3.74; C4 -0.24 -0.85 4.08; O5 -0.44 -1.39 5.07; C6 -1.47 -0.95 1.53; O7 -2.51 -1.48 1.97; Cl8 1.41 2.19 1.89; Cl9 2.03 -1.42 2.26; Ru(s) -0.19 -1.70 0.00; Ru(s) -1.52 0.67 -0.03; Ru(s) 1.19 0.65 -0.13; Ru(s) -2.93 -1.70 -0.12; Ru(s) 2.53 2.96 -0.15; Ru(s) -0.17 2.96 -0.08; Ru(s) 2.51 -1.67 -0.09; C(l) -3.98 0.86 1.82; C(l) -0.18 -3.41 1.39; C(l) 3.96 0.68 1.83"}, "doubts": ["Some of these results are doubtful; see the notes after them."], "notes_on_the_results": {"doubts": ["In rev-vdW-DF2 1 of 5 starts of RuCl2(CO)3* on the clean face didn't stay as they were. The lowest of those became RuCl(CO)3* + Cl*, 0.22 eV below the given state, which may be short-lived.", "On PET-MAD 61 of 112 starts of RuCl2(CO)3* on the clean face broke up, so it may split as it lands. Its state is only the lowest that stayed whole."]}, "run_times": ["a search for a fragment's layers with the learned potential PET-MAD (104 atoms): 2,716 s on 16 vCPUs (AMD EPYC).", "anneals by molecular dynamics, and relaxations with a learned potential, and not DFT (80 atoms): 136 s on one shared H100.", "relaxations with a learned potential, and not DFT, 2 runs (80 to 89 atoms): 2 to 3 s each on one shared H100.", "rev-vdW-DF2 relaxation of a slab in our DFT code, 11 runs (80 to 89 atoms): 74 to 255 s each on 16 vCPUs (AMD EPYC, Intel Xeon).", "rev-vdW-DF2 single point on a slab in our DFT code, with a search for lower electronic states, 7 runs (80 to 89 atoms): 51 to 416 s each on 16 vCPUs (AMD EPYC, Intel Xeon).", "a search for a fragment's poses with the learned potential PET-MAD (73 atoms): 841 s on 16 vCPUs (AMD EPYC).", "a search for a fragment's poses among spectators with the learned potential PET-MAD (89 atoms): 869 s on 16 vCPUs (AMD EPYC).", "r²SCAN+rVV10 single point on a slab in our DFT code, with a search for lower electronic states, 4 runs (80 to 89 atoms): 183 to 255 s each on 16 vCPUs (AMD EPYC, Intel Xeon).", "optB88-vdW single point on a slab in our DFT code, with a search for lower electronic states, 4 runs (80 to 89 atoms): 61 to 179 s each on 16 vCPUs (AMD EPYC, Intel Xeon).", "RPBE single point on a slab in our DFT code, with a search for lower electronic states, 4 runs (80 to 89 atoms): 51 to 112 s each on 16 vCPUs (AMD EPYC, Intel Xeon).", "rev-vdW-DF2 force constants of an adsorbate by finite differences in our DFT code, 2 runs (89 atoms): 357 to 553 s each on 16 vCPUs (AMD EPYC).", "rev-vdW-DF2 relaxation with a molecule's height held in our DFT code, with the learned potential PET-MAD choosing the steps, 2 runs (89 atoms): 649 to 1,228 s each on 16 vCPUs (Intel Xeon)."]}